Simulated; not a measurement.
{"formula": "Ca3MgBr2Cl6", "space_group": "C2/m", "property": "Bader charges", "method": {"name": "r²SCAN+rVV10, with Bader's analysis of the density", "program": "our DFT code", "known_error": "In our tests on over 100 crystals, our DFT code's and VASP's mean charges of an element differed by 0.01 e in the median, and by about 0.3 e at most, in perchlorates, where our DFT code's match a calculation with all the electrons."}, "notes": ["A Bader charge is not an oxidation state: in a salt it's usually smaller, and in an alloy it also counts how the atoms share the space.", "Our own script averages the atoms' charges, and gives any maximum of the density on a bond between two like atoms of a non-metal or metalloid to those atoms.", "The remaining notes are on the crystal's structure and ground state.", "The gap of a halide in r²SCAN+rVV10 is typically 25 to 35% too narrow, by our tests."], "values": {"mean_charges_e": {"Ca": 1.59, "Mg": 1.75, "Br": -0.77, "Cl": -0.83}, "mean_basin_volumes_Å3": {"Ca": 13.3, "Mg": 5.7, "Br": 39.5, "Cl": 33.3}}, "structure": {"cell": {"a": 13.63, "b": 7.831, "c": 6.094, "beta": 92.88}, "sites": [["Ca", "2a", 0, 0, 0], ["Ca", "4f", 0.25, 0.25, 0.5], ["Mg", "2d", 0, 0.5, 0.5], ["Br", "4i", 0.1817, 0, 0.7924], ["Cl", "4i", 0.3421, 0, 0.2788], ["Cl", "8j", 0.0728, 0.2621, 0.2673]], "relaxed_in": "r²SCAN+rVV10", "starting_structure": "a calculated one from the Alexandria database"}, "ground_state": {"method": "r²SCAN+rVV10", "program": "our DFT code", "energy_above_hull_meV_per_atom": 37, "magnetic_order": "none"}, "run_times": {"this_property": ["Our DFT code, r²SCAN+rVV10 single point with Bader charges (12 atoms, 120 k-points): 13 s on 16 vCPUs (Intel Xeon)."]}}